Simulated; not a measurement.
{"formula": "Ba3CeTh2As6", "space_group": "C2/m", "property": "relaxed structure and formation energy", "method": {"name": "r²SCAN+rVV10", "program": "our DFT code", "known_error": "On compounds with a large volume per atom in our tests, it missed measured formation enthalpies by 0.06 eV per atom and volumes by 1.7% on average. Its competing phases and elements may have used any of our builds. Put on one zero, their energies agreed within 0.13 meV per atom in nine of ten, but about one magnetic run in fifty ended in another state."}, "notes": ["A learned potential took the relaxation's first steps, and DFT finished it. No distortion of lower symmetry was looked for, except any that an order of spins or orbitals brings, so the crystal may be unstable against one.", "The values with spin–orbit coupling rest on a further run, with no atom moved. All the others leave it out. In our tests on ThN and ThTe, the coupling raised the formation energy by 0.01 eV per atom in our DFT code, but by 0.06 and 0.03 in VASP.", "The hull is built from a list of measured and predicted phases of these elements, in the same method. Most of those were relaxed by a learned potential and then loosely by DFT, which in a few left the potential's cell as it was.", "In our tests the cohesive energies of Th to Cm missed by up to 1 eV per atom.", "A label such as Ba1 counts that element's sites, in the structure's order.", "The formation energy is relative to bcc Ba, fcc Ce, fcc Th and grey As.", "Our list of phases has no other structure of this formula, so none was compared.", "r²SCAN leaves the 4f electron of trivalent Ce at the Fermi level, which can make an insulator a metal. A partly filled 4f shell has several states in r²SCAN, and a calculation can end in one that is up to 0.1 eV per atom above the lowest.", "Thorium has no stable isotope, so this crystal is radioactive."], "caution": "Some of these results are doubtful; see the notes after them.", "values": {"formation_energy_eV_per_atom": -1.552, "energy_above_hull_meV_per_atom": 10, "cohesive_energy_eV_per_atom": 5.06, "band_gap_eV": 0.65, "gap_is_direct": false, "least_direct_gap_eV": 0.7, "density_g_per_cm3": 6.47, "volume_Å3_per_atom": 31.34, "magnetic_order": "none", "formation_energy_with_spin_orbit_eV_per_atom": -1.557, "band_gap_with_spin_orbit_eV": 0.57, "least_direct_gap_with_spin_orbit_eV": 0.58, "dimensions_of_bonding": 3, "is_polar": false, "nearest_neighbours_Å": {"Ce–As": 2.97, "Th–As": 3.0, "Ba–As": 3.32}, "neighbours": {"Ba1": "6 As (4 at 3.32 and 2 at 3.35 Å) [BaAs₆ octahedron, angles 82 to 98°]", "Ba2": "6 As (2 at 3.32, 2 at 3.33 and 2 at 3.35 Å) [BaAs₆ octahedron, angles 82 to 98°]", "Ce": "6 As at 2.97 Å [CeAs₆ octahedron, angles 86 to 94°]", "Th": "6 As at 3.00 Å [ThAs₆ octahedron, angles 85 to 95°]", "As1": "1 Ce at 2.97 Å, 2 Th at 3.00 Å and 3 Ba (2 at 3.33 and 1 at 3.35 Å)", "As2": "1 Ce at 2.97 Å, 2 Th at 3.00 Å and 3 Ba (2 at 3.32 and 1 at 3.35 Å)"}, "lowest_mixture_of_other_formulas": [{"formula": "BaThAs2", "space_group": "R-3m", "share_of_atoms": 0.667, "formation_energy_eV_per_atom": -1.588, "structure_is_from": "OQMD"}, {"formula": "CeAs", "space_group": "Fm-3m", "share_of_atoms": 0.167, "formation_energy_eV_per_atom": -1.717, "structure_is_from": "the Materials Project"}, {"formula": "Ba5As4", "space_group": "Cmce", "share_of_atoms": 0.094, "formation_energy_eV_per_atom": -1.375, "structure_is_by_analogy": true}, {"formula": "Ba3As4", "space_group": "Fdd2", "share_of_atoms": 0.073, "formation_energy_eV_per_atom": -1.213, "structure_is_by_analogy": true}], "energy_above_that_mixture_meV_per_atom": 10}, "structure": {"cell": {"a": 7.617, "b": 13.196, "c": 7.903, "beta": 108.75}, "sites": [["Ba", "2a", 0, 0, 0], ["Ba", "4g", 0, 0.333, 0], ["Ce", "2d", 0, 0.5, 0.5], ["Th", "4h", 0, 0.1666, 0.5], ["As", "4i", 0.2407, 0, 0.7117], ["As", "8j", 0.2354, 0.335, 0.7113]], "relaxed_in": "r²SCAN+rVV10", "before_relaxation": {"source": "a calculated one from the Alexandria database", "space_group": "C2/m", "cell": {"a": 7.674, "b": 13.29, "c": 7.95, "beta": 108.76}, "sites": [["Ba", "2a", 0, 0, 0], ["Ba", "4g", 0, 0.333, 0], ["Ce", "2d", 0, 0.5, 0.5], ["Th", "4h", 0, 0.1666, 0.5], ["As", "4i", 0.2395, 0, 0.71], ["As", "8j", 0.2351, 0.3347, 0.7097]]}}, "notes_on_the_results": {"notes": ["With a gap as narrow as this crystal's, r²SCAN+rVV10 can put the wrong valley lowest, as it does in Ge.", "Through its 6 As, each Ba shares edges with 6 Ba, 2 Ce and 4 Th, and corners with 2 Ce and 4 Th. Through its 6 As, Ce shares edges with 6 Ba and 6 Th, and corners with 6 Ba. Through its 6 As, Th shares edges with 6 Ba, 3 Ce and 3 Th, and corners with 6 Ba.", "No moments survive from a start with parallel spins.", "The band gap is indirect, from Γ to a point near k = (0.64, 0, −0.34). The least direct gap lies at Γ. Here k is in the reciprocal axes of the conventional cell.", "At its size, the gap in r²SCAN+rVV10 is typically 20 to 40% too narrow, by our tests, and can be under half the real one.", "Its Ce comes out tetravalent, with no moment, which is doubtful in a compound without N, O, F or Cl: in our tests Ce was trivalent in all 30 such compounds that had a gap and a measured structure, though most of their formulas ask for that. So the real crystal, if it exists, may have moments on Ce, and then a narrower gap or none, whatever the method's usual error."]}, "run_times": {"relaxation_and_ground_state": ["The learned potential PET-MAD, first guess at the structure, which DFT may not use (12 atoms): 14 s on 4 vCPUs (AMD EPYC).", "Our DFT code, r²SCAN+rVV10 single point, 2 runs (12 atoms): 18 s (36 k-points) and 31 s (3×3×3 k-mesh, spin-polarised) on 4 vCPUs (Intel Xeon).", "Our DFT code, r²SCAN+rVV10 single point, 2 runs (12 atoms): 20 s (128 k-points) and 22 s (108 k-points) on 16 vCPUs (Intel Xeon).", "Our DFT code, r²SCAN+rVV10 relaxation (12 atoms, 60 k-points, 4 steps): 7 s on 16 vCPUs (AMD EPYC).", "Our DFT code, r²SCAN+rVV10 single point with band energies, 2 runs (12 atoms, 4×4×4 k-mesh): 10 s (bands at 28 k-points) and 11 s (bands at 95 k-points) on 16 vCPUs.", "Our DFT code, r²SCAN+rVV10+SOC single point with band energies (12 atoms, 36 k-points, bands at 11 k-points): 21 s on 16 vCPUs (Intel Xeon).", "Together these used 28 vCPU-minutes."]}}